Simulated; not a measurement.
{"formula": "LaFe2As2", "space_group": "I4/mmm", "property": "magnetic moments under pressure", "method": {"name": "r²SCAN, from cells of slightly less and more volume with the shape and atoms relaxed, at 0 K", "program": "dft", "known_error": "In our tests of r²SCAN on three strongly magnetic metals, the net moment's fall with pressure was within 12% of the measured one in two of them, but three times too small in YFe₂, and in 29 crystals whose d ln m/d ln V was 1 or more, another meta-GGA found no magnetic order in half, and typically differed by a factor of two in the rest."}, "notes": ["The remaining notes are on the crystal's structure and ground state.", "r²SCAN puts the magnetic metals Cr, Fe and Co too low in energy beside many of their compounds, so one that has been made can seem unstable, most of all where that element is among its competing phases.", "In square sheets of Fe in tetrahedra, r²SCAN gives moments that are too large, and often a gap. Real crystals with such sheets are mostly metals, with smaller moments or, as in FeSe and LiFeAs, no magnetic order.", "r²SCAN can give a metal moments that are too large, or that the real one lacks, and can choose the wrong order."], "caution": "The crystal's structure or ground state is in some doubt; see the notes after the results.", "structure": {"cell": {"a": 3.924, "c": 12.284}, "sites": [["La", "2a", 0, 0, 0], ["Fe", "4d", 0, 0.5, 0.25], ["As", "4e", 0, 0, 0.3654]], "relaxed_in": "r²SCAN", "starting_structure": "a calculated one from the Alexandria database"}, "values": {"log_moment_slope_with_log_volume": 0.63, "hydrostatic_bulk_modulus_GPa": 85.8}, "ground_state": {"method": "r²SCAN", "program": "dft", "energy_above_hull_meV_per_atom": 57, "magnetic_order": "antiferromagnetic"}, "notes_on_the_results": {"notes": ["With 2% less and more volume (steps of 0.02 in ln V), and the shape and atoms relaxed, in the same magnetic order, the pressure changes by +1.79 and −1.65 GPa, which is a bulk modulus of 85.8 GPa. Each 1% of volume changes a by 0.25% and c by 0.49%.", "The integral of the spin density's size, which is 1.24 μB per atom, changes by −1.30% when squeezed and by +1.24% when stretched, so d ln m/d ln V is 0.63.", "The remaining notes are on the crystal's structure and ground state.", "In its magnetic order, a distortion strains the crystal by up to 1.8%, which is averaged out in the structure that is given."]}, "run_times": {"this_property": ["r²SCAN relaxation in a fixed cell, 6 runs (10 atoms, 504 k-points, spin-polarised): from 14 s (3 steps) to 23 s (1 step) on 16 vCPUs, summing to 1.8 min."]}}